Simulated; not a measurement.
{"step": "HCN* → CH* + N*", "face": "TaSi₂(10-12)", "about": "Part of a network of reactions for the thermal atomic layer deposition of TaSi2 on itself. The slab was cut from the crystal at rev-vdW-DF2's lattice (a = 4.800, c = 6.586 Å), and is 7.6 Å thick, with its lowest 52% of atoms held and Si outermost. In rev-vdW-DF2 it had the lowest surface energy of 24 endings of 6 low-index faces that aren't polar, each in its smallest cell, at chemical potentials midway between those of the film's equilibria with its two neighbouring solids. In rev-vdW-DF2's tests of this slab with Cl, CO and an adatom, a finer k-mesh than the energies' moved an energy of adsorption by up to 0.009 eV (0.6%), a wider cell (where the site was the same) by 0.01 eV (0.7%), and more held layers by 0.06 eV (3.8%), where the percentages are of those energies' mean size.", "method": "Plane-wave PAW DFT in our DFT code. rev-vdW-DF2 made the structures and vibrations, from starts that learned potentials proposed, and r²SCAN+rVV10, optB88-vdW and RPBE are single points on those structures. optB88-vdW is close kin to rev-vdW-DF2, so their agreement shows little, and RPBE has no dispersion, so it binds large fragments too weakly. A star marks what is adsorbed. Each fragment is alone in its cell on a clean face, where a film that grows is crowded and rough. Energies are electronic, with no zero-point energy unless they say so. The slab is Ta27Si60, with its lowest 45 atoms held, in a cell of 1.53 nm² by 22.5 Å, with a dipole correction. Its k-mesh is 2×2 shifted for structures and 3×3 shifted for energies, which are extrapolated from a Gaussian smearing of 0.2 eV. Each energy had a search for lower electronic states. rev-vdW-DF2's also tested for a magnet, and the other methods have spin only where it found one. Wavenumbers are with the slab held still, so by the reduced mass the stretch of a bond to one of its atoms is too low, by up to about half where that atom is much the lighter. Reactants and products are each at their lowest found, and apart, from runs that aren't among those timed here. Free molecules and solids were relaxed in rev-vdW-DF2 too, in cells and meshes of their own, and each method has one cutoff for them and the slab. Atoms count as bonded within 1.22 times the sum of their covalent radii plus 0.1 Å, and hollows of different stacking aren't told apart.", "search": "The learned potential PET-MAD began 18 scans and 40 guesses with the bonds half made, and refined the lowest, which it also tried at 24 other places. Another learned potential climbed from 32 copies of the lowest tops. DFT tried 3 of the lowest paths, and a lower one may exist. Moves between sites and conformers are taken to be faster than the step. One calculator jumped between all these structures, which is the likely cause of any warning on its trajectory's energy.", "known_errors": ["Against 15 barriers of small molecules on Ru, Rh, Ir and NiAl, derived from measurements (three are those of functionals that match molecular beams, one of them RPBE), the mean absolute error was 0.41 eV (46% of the mean size) in rev-vdW-DF2, 0.50 (55%) in r²SCAN+rVV10, 0.35 (39%) in optB88-vdW and 0.16 (18%) in RPBE. On average rev-vdW-DF2 put the 7 from the gas 0.56 eV (77%) too low, the 5 splittings on the surface 0.29 eV (31%) too low and the 3 recombinations 0.28 eV (22%) too high. In rev-vdW-DF2, 29 differences between them of over 0.2 eV (0.87 on average) were 58% off, and 86% had the right sign. So rev-vdW-DF2 missed our pass mark (0.2 eV and 25%, with differences under 50% off and 85% right in sign). RPBE met it. Trends between faces are barely tested. No measured case had a halogen, a precursor or a large ligand, or was on Mo or a silicide.", "A random 162 steps were searched again on PET-MAD alone, about three times as hard and from another seed. In rev-vdW-DF2 its top was over 0.1 eV lower (about 14% of a typical barrier) in 24, and that much higher in 11. Only 10 of the lower ones were converged saddles that lead to the products, and those were at most 0.5 eV lower.", "As a test of the program alone, VASP made r²SCAN+rVV10 single points on the same structures for 1099 steps of smaller fragments without spin. Its barriers differed from our DFT code's by a mean 0.004 eV (0.6% of their mean size), and by at most 0.03."], "outcome": "The top is a saddle that was converged on DFT's forces, with a negative curvature along its mode. DFT relaxations from its two sides gave the structures before and after it. Those could stop at 0.05 eV/Å, so either may be a shelf and no true minimum.", "top_above_the_reactants_eV": {"rev-vdW-DF2": 0.87, "r²SCAN+rVV10": 0.92, "optB88-vdW": 0.83, "RPBE": 0.86, "range": "0.09 eV, 10% of their mean size (0.09 eV without RPBE)"}, "top_above_the_free_molecule_eV": {"rev-vdW-DF2": -1.21, "r²SCAN+rVV10": -1.3, "optB88-vdW": -1.2, "RPBE": -0.39, "range": "0.91 eV, 89% of their mean size (0.10 eV without RPBE)", "signs": "agree"}, "reaction_energy_eV": {"rev-vdW-DF2": -0.96, "r²SCAN+rVV10": -1.03, "optB88-vdW": -1.06, "RPBE": -0.91, "range": "0.15 eV, 15% of their mean size (0.10 eV without RPBE)", "signs": "agree"}, "rates": {"about": "By transition-state theory, at kT/h over the highest in free energy of the top and the two sides, with no tunnelling, diffusion or count of equivalent paths. Where two fragments meet, a constant is per site, and is to be multiplied by both coverages. The adsorbate's atoms vibrate harmonically on a rigid slab, with imaginary modes and those under 50 cm⁻¹ raised to that, which understates the entropy of what is loosely bound.", "°C": [200, 300, 400], "forward": {"rev-vdW-DF2_zero_point_change_to_the_top_eV": -0.07, "rev-vdW-DF2_prefactor_over_the_top_at_300_°C_per_s": "9.7e+12", "log10_rate_constant_per_s": {"rev-vdW-DF2": [4.4, 5.9, 7.0], "r²SCAN+rVV10": [3.8, 5.5, 6.7], "optB88-vdW": [4.9, 6.3, 7.4], "RPBE": [4.5, 6.0, 7.1], "range": [1.1, 0.8, 0.7], "range_without_RPBE": [1.1, 0.8, 0.7]}}, "backward": {"rev-vdW-DF2_zero_point_change_to_the_top_eV": -0.02, "rev-vdW-DF2_prefactor_over_the_top_at_300_°C_per_s": "7.8e+12", "log10_rate_constant_per_s": {"rev-vdW-DF2": [-6.4, -3.0, -0.6], "r²SCAN+rVV10": [-7.8, -4.1, -1.6], "optB88-vdW": [-7.0, -3.5, -1.0], "RPBE": [-5.9, -2.6, -0.3], "range": [1.9, 1.5, 1.3], "range_without_RPBE": [1.4, 1.1, 1.0]}}, "from_the_gas": {"about": "Of an ideal gas that is trapped at every collision, and then either leaves or takes this step, on 15 sites a nm².", "collisions_per_site_and_s_at_10_Pa": [16000.0, 14000.0, 13000.0], "log10_chance_per_collision": {"rev-vdW-DF2": [0.0, 0.0, 0.0], "r²SCAN+rVV10": [0.0, 0.0, 0.0], "optB88-vdW": [0.0, 0.0, 0.0], "RPBE": [-0.5, -1.1, -1.5], "range": [0.5, 1.1, 1.5], "range_without_RPBE": [0.0, 0.0, 0.0]}}}, "in_rev-vdW-DF2": {"apart": {"HCN*": "C to 1 Si and 1 Ta; N to 2 Si and 1 Ta", "CH*": "C to 2 Si and 1 Ta", "N*": "N to 1 Si and 2 Ta"}, "along_the_path": {"before": {"eV_against_the_top_on_the_structures_mesh": -0.86, "parting_C1–N3_Å": 1.41, "bonded": "C to 1 Si and 1 Ta; N to 2 Si and 1 Ta"}, "top": {"eV_against_the_top_on_the_structures_mesh": 0.0, "parting_C1–N3_Å": 1.96, "bonded": "C to 1 Si and 1 Ta; N to 2 Si and 1 Ta"}, "after": {"eV_against_the_top_on_the_structures_mesh": -1.2, "parting_C1–N3_Å": 2.85, "bonded": "C to 1 Si and 2 Ta; N to 2 Si and 1 Ta"}}, "at_the_top": {"bonds_to_the_slab_Å": {"C1–Si(s)": [1.82], "C1–Ta(s)": [2.18], "N3–Si(s)": [1.78, 1.8], "N3–Ta(s)": [2.28]}, "own_bonds_Å": {"C1–H2": 1.09}, "bader_charge_e": -2.82, "bader_charges_e": {"C1": -1.1, "H2": 0.09, "N3": -1.81}, "work_function_eV": {"clean": 4.94, "with_it": 4.84}, "d_band_centre_of_the_bonded_atoms_when_clean_eV": 0.57, "largest_move_of_a_slab_atom_Å": 0.4, "wavenumbers_cm-1": "473i 343 436 485 607 649 719 921 3095", "structure_Å": "C1 0.00 0.00 0.32; H2 0.29 0.45 1.28; N3 -1.86 0.61 0.25; Ta(s) -0.55 0.86 -1.60; Si(s) 0.25 -1.72 -0.19; Si(s) -3.10 -0.30 -0.63; Si(s) -2.12 2.38 0.08"}}, "notes": ["No barrier was sought between the gas and its adsorbed state."], "notes_on_the_results": {"doubts": ["N* moves an atom of the slab by 0.77 Å, so it doesn't simply lie on the face as that was cut."]}, "run_times": ["a search for a fragment's poses with the learned potential PET-MAD (90 atoms): 151 s on 16 vCPUs (AMD EPYC).", "a search for a step's saddles with the learned potential PET-MAD (90 atoms): 555 s on 16 vCPUs (Intel Xeon).", "rev-vdW-DF2 search for a saddle and its ends in our DFT code, with the learned potential PET-MAD choosing the steps (90 atoms): 933 s on 16 vCPUs (AMD EPYC).", "rev-vdW-DF2 relaxation of a slab in our DFT code (87 atoms): 36 s on 16 vCPUs (AMD EPYC).", "rev-vdW-DF2 single point on a slab in our DFT code, with a search for lower electronic states, 3 runs (87 to 90 atoms): 24 to 422 s each on 16 vCPUs (AMD EPYC, Intel Xeon).", "r²SCAN+rVV10 single point on a slab in our DFT code, with a search for lower electronic states, 2 runs (87 to 90 atoms): 109 to 312 s each on 16 vCPUs (AMD EPYC, Intel Xeon).", "optB88-vdW single point on a slab in our DFT code, with a search for lower electronic states, 2 runs (87 to 90 atoms): 45 to 99 s each on 16 vCPUs (AMD EPYC, Intel Xeon).", "RPBE single point on a slab in our DFT code, with a search for lower electronic states, 2 runs (87 to 90 atoms): 39 to 53 s each on 16 vCPUs (AMD EPYC).", "searches for saddles and their ends with a learned potential, and not DFT (90 atoms): 6 s on one shared H100.", "rev-vdW-DF2 force constants of an adsorbate by finite differences in our DFT code (90 atoms): 999 s on 16 vCPUs (Intel Xeon)."]}